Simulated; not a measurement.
{"material": "amorphous SiO₂/largely crystalline HfO₂ with an oxide layer of 75% Sr and 25% Ho", "family": "dipole layers between amorphous silica and largely crystalline hafnia", "design": {"dopant": "Sr", "codopant": "Ho", "share": 25}, "added_cations_1e14_per_cm2": {"Ho": 1.81, "Sr": 5.44}, "method": "Learned potentials made this structure. NEP89 quenched the two films, and PET-MAD relaxed them, and then, with every mass set to 25 u, melted the middle of the stack at 5000 K, held it at 3200 K for 4.5 ps, cooled it to 1400 K in 9 ps and then to 100 K, and relaxed it. r²SCAN in our DFT code at 500 eV (PAW, Γ point, dipole correction) then relaxed it for up to 12 steps, towards 0.12 eV/Å. Atoms tagged 0 stayed where the potentials put them, and those tagged 2 moved as one body. The undoped stacks' and crystalline oxides' values were calculated beforehand in our DFT code, with the same PAW files. A threshold shift is the vacuum step of a blank, which is the same stack with a layer of HfO₂, less this stack's. The learned potential is poor for open 4f shells, so it melted Y in place of Ho, and only the DFT relaxation tells the two apart. There Ho is trivalent, with its 4f electrons held in the core, so their levels are left out of the gap.", "check_against_measurements": "This method missed its check: for six elements, differences between mean shifts were 0.32 V off, where 0.25 was allowed and predicting no change gives 0.44. That supports a large change's direction, and not its size. The other quantities are unchecked. No measured shift was compared for Ho. Measured with Sr alone, in other stacks: the most negative of five caps of unknown dose (Kirsch et al., Applied Physics Letters, 2008), whose shifts were 0.25 to 0.6 V in size (Sivasubramani et al., VLSI Symposium 2007).", "limits": "There is no silicon channel, gate metal or fixed charge, and the layer was put at the interface by hand. The potentials have no explicit long-range electrostatics. PET-MAD's energies favour large dipoles more than r²SCAN's do, so it probably exaggerates differences between layers. The slab's free faces can set its gap. The melt's height is fixed by an assumed volume for each oxide, which the added thickness mostly repeats.", "note": "This is one small glass. Its step scatters from glass to glass by 0.6 to 1.2 V, depending on the layer, so only the mean of many is a prediction. A state's shares are as our DFT code divides it among the atoms, and another division would give other shares.", "caution": "Some of these results are doubtful; see the notes after them.", "zero_of_the_shifts": "The blank only adds HfO₂ to HfO₂, which should shift nothing, yet its vacuum step lies 0.26 ± 0.05 V from that of the stack with no layer, for an unknown cause. So the zero of these shifts is unsure by about that much, and those from the blank were mostly more negative than the measured ones.", "threshold_shift_of_all_cells_V": {"mean": -0.954, "standard_error": 0.081, "cells": 128, "mean_from_the_stack_with_no_layer": -0.689}, "r2SCAN": {"vacuum_step_hafnia_less_silica_eV": -0.106, "slab_gap_eV": 4.128, "highest_filled_state_shares": {"Si": 0.0, "O": 0.95, "Hf": 0.05, "Sr": 0.0, "Ho": 0.0}, "lowest_empty_state_shares": {"Si": 0.18, "O": 0.67, "Hf": 0.04, "Sr": 0.09, "Ho": 0.03}, "threshold_shift_V": -1.521, "largest_force_left_eV_per_angstrom": 0.089, "dopants": {"Ho": {"effective_coordination_number": 4.7, "oxygen_bond_angstrom": 2.204, "share_of_its_oxygens_on_Si": 0.5, "share_of_its_oxygens_on_Hf": 0.6}, "Sr": {"effective_coordination_number": 4.98, "oxygen_bond_angstrom": 2.497, "share_of_its_oxygens_on_Si": 0.45, "share_of_its_oxygens_on_Hf": 0.76}}, "Si_O_Si_bridges": 41, "oxygens_on_one_Si": 14, "O_O_bonds": 0}, "structure_from_the_learned_potentials": {"cell_angstrom": [10.5, 10.5, 29.0], "elements": "Si Si O O Si O O Si O Si Si Si O O O O Si Si O O O O Si O O O O O Si O Si O O O O O Si O Si O Si O O O O O O O O O Si O Si Si Si Si O Si O O O O O Si Si O O O O O O Si O O O O O O Hf O O O O O Hf O O Hf O Hf O O Hf O O O Hf Hf O Hf Hf O O Hf O O O O Hf Hf O Hf Hf Hf O O O O Hf O O O O O O O Hf O Hf Hf O O Hf O O O O Hf Hf Hf O Hf O O Sr O Sr O Sr Sr Sr O Ho O O O O O Sr Ho O", "tags": "10011110111001011101001010100101101010011100011111101000111000010011101011221221211222222111112112122221121222212121111222111111212221212121112211111111111111111", "positions_angstrom": [[7.43, 2.555, 14.561], [10.06, 7.42, 6.245], [2.42, 7.739, 7.384], [2.242, 6.946, 11.549], [5.344, 4.301, 13.587], [0.816, 3.307, 9.608], [9.133, 5.756, 9.395], [6.4, 3.985, 6.792], [5.471, 10.369, 10.578], [3.094, 2.277, 13.171], [8.431, 2.311, 11.45], [7.18, 6.887, 5.939], [9.618, 8.591, 7.297], [5.902, 9.837, 13.192], [2.889, 2.609, 8.308], [0.692, 9.235, 9.642], [0.996, 2.306, 10.904], [7.905, 4.826, 9.454], [6.654, 5.325, 5.849], [0.23, 7.9, 13.646], [2.307, 5.9, 5.588], [6.117, 7.909, 5.208], [5.317, 5.23, 10.816], [0.992, 3.598, 6.782], [4.732, 6.556, 11.582], [8.722, 7.001, 5.379], [2.095, 9.484, 14.963], [6.251, 1.048, 8.356], [8.091, 9.01, 7.662], [6.561, 5.64, 9.945], [3.432, 8.661, 8.234], [1.921, 2.935, 12.152], [3.735, 3.816, 13.527], [0.709, 1.144, 8.229], [8.074, 3.583, 10.556], [4.889, 4.062, 7.361], [10.064, 6.338, 13.57], [2.571, 5.163, 8.062], [4.986, 8.916, 5.833], [9.762, 9.656, 15.265], [1.453, 0.008, 9.167], [5.697, 5.616, 14.417], [0.806, 8.001, 5.341], [0.138, 6.085, 7.006], [6.625, 2.439, 6.21], [7.99, 2.24, 13.036], [7.755, 1.021, 10.73], [7.372, 1.219, 15.467], [10.041, 2.051, 11.561], [8.51, 6.5, 13.851], [3.594, 7.688, 11.21], [2.778, 10.134, 8.227], [0.646, 8.794, 14.98], [1.266, 2.675, 8.117], [3.678, 4.028, 8.428], [6.469, 0.862, 6.731], [3.702, 7.978, 9.644], [4.854, 10.294, 12.094], [4.187, 4.425, 9.937], [7.447, 4.266, 7.991], [7.717, 10.283, 6.675], [4.834, 8.659, 7.44], [3.55, 8.438, 5.147], [6.776, 0.249, 9.684], [1.484, 5.181, 6.836], [7.299, 7.582, 7.425], [1.797, 0.968, 10.496], [7.686, 9.487, 9.169], [5.774, 4.262, 12.041], [5.354, 0.035, 5.806], [3.766, 9.047, 12.073], [2.321, 7.546, 5.769], [4.655, 7.654, 19.473], [7.021, 2.329, 18.054], [3.559, 4.364, 23.802], [6.005, 7.859, 23.85], [7.394, 0.906, 20.27], [6.324, 6.107, 22.038], [7.441, 0.859, 22.318], [2.212, 2.248, 18.629], [3.604, 6.104, 21.842], [2.45, 1.763, 14.538], [2.393, 0.564, 20.265], [8.858, 9.606, 21.841], [7.442, 4.358, 22.324], [8.812, 7.859, 23.799], [3.558, 0.86, 23.793], [2.193, 7.856, 22.319], [6.0, 0.854, 23.843], [2.969, 0.46, 16.184], [4.883, 0.601, 19.201], [8.271, 3.817, 15.164], [8.474, 9.852, 19.704], [1.831, 4.113, 16.612], [8.806, 0.861, 23.794], [7.561, 9.829, 17.821], [1.758, 6.147, 16.295], [10.106, 6.106, 23.427], [2.18, 7.875, 20.177], [2.193, 4.358, 22.324], [4.858, 9.604, 23.421], [6.323, 2.609, 22.035], [1.078, 9.607, 22.04], [3.873, 2.296, 19.696], [4.366, 1.965, 16.884], [6.003, 4.354, 23.853], [2.164, 4.464, 20.229], [8.852, 2.612, 21.841], [4.855, 6.105, 23.429], [2.19, 0.859, 22.322], [3.603, 2.615, 21.843], [1.16, 3.929, 18.526], [7.444, 7.856, 22.323], [8.332, 2.632, 19.5], [1.074, 6.106, 22.032], [0.997, 0.941, 16.808], [2.677, 9.778, 17.986], [1.246, 5.978, 18.404], [6.14, 0.812, 17.119], [8.81, 4.364, 23.799], [3.606, 9.604, 21.837], [1.073, 2.607, 22.032], [10.08, 9.138, 18.563], [3.525, 6.18, 17.401], [9.832, 1.03, 19.55], [9.8, 3.504, 18.346], [0.985, 0.333, 18.669], [0.501, 7.776, 16.266], [10.105, 9.606, 23.428], [3.154, 6.226, 19.439], [0.755, 7.854, 23.849], [0.749, 0.859, 23.851], [4.855, 2.607, 23.428], [4.432, 4.126, 19.035], [0.753, 4.355, 23.85], [7.597, 4.296, 20.237], [3.562, 7.858, 23.792], [3.755, 9.434, 19.68], [10.104, 2.607, 23.426], [7.593, 5.852, 15.679], [4.765, 10.042, 16.169], [8.861, 8.548, 16.819], [6.329, 9.605, 22.03], [8.852, 6.109, 21.841], [4.742, 8.082, 14.753], [7.312, 7.991, 15.589], [10.136, 6.919, 19.868], [5.873, 3.026, 14.429], [0.483, 6.919, 9.841], [0.085, 2.772, 15.48], [6.602, 6.153, 19.162], [2.889, 6.426, 14.696], [2.086, 5.373, 12.969], [0.403, 5.412, 14.688], [8.69, 6.609, 17.281], [6.312, 5.218, 16.987], [7.851, 7.994, 20.16], [4.082, 1.222, 12.456], [8.106, 9.207, 13.517], [4.499, 4.183, 16.829], [0.044, 5.69, 12.194]]}, "structure_after_r2SCAN": {"cell_angstrom": [10.5, 10.5, 29.0], "elements": "Si Si O O Si O O Si O Si Si Si O O O O Si Si O O O O Si O O O O O Si O Si O O O O O Si O Si O Si O O O O O O O O O Si O Si Si Si Si O Si O O O O O Si Si O O O O O O Si O O O O O O Hf O O O O O Hf O O Hf O Hf O O Hf O O O Hf Hf O Hf Hf O O Hf O O O O Hf Hf O Hf Hf Hf O O O O Hf O O O O O O O Hf O Hf Hf O O Hf O O O O Hf Hf Hf O Hf O O Sr O Sr O Sr Sr Sr O Ho O O O O O Sr Ho O", "tags": "10011110111001011101001010100101101010011100011111101000111000010011101011221221211222222111112112122221121222212121111222111111212221212121112211111111111111111", "positions_angstrom": [[7.326, 2.426, 14.542], [10.06, 7.42, 6.245], [2.42, 7.739, 7.384], [2.194, 6.943, 11.486], [5.278, 4.21, 13.513], [0.783, 3.308, 9.582], [9.028, 5.891, 9.356], [6.4, 3.985, 6.792], [5.482, 10.314, 10.529], [3.074, 2.202, 13.06], [8.396, 2.345, 11.439], [7.18, 6.887, 5.939], [9.618, 8.591, 7.297], [5.919, 9.748, 13.109], [2.889, 2.609, 8.308], [0.689, 9.194, 9.586], [0.947, 2.298, 10.872], [7.874, 4.87, 9.452], [6.654, 5.325, 5.849], [0.034, 7.651, 13.382], [2.307, 5.9, 5.588], [6.117, 7.909, 5.208], [5.276, 5.204, 10.813], [0.992, 3.598, 6.782], [4.678, 6.518, 11.592], [8.722, 7.001, 5.379], [1.822, 9.339, 14.708], [6.251, 1.048, 8.356], [8.091, 9.01, 7.662], [6.502, 5.643, 9.931], [3.432, 8.661, 8.234], [1.923, 2.922, 12.059], [3.678, 3.73, 13.477], [0.709, 1.144, 8.229], [8.094, 3.642, 10.552], [4.889, 4.062, 7.361], [9.962, 6.052, 13.315], [2.571, 5.163, 8.062], [4.986, 8.916, 5.833], [9.513, 9.426, 14.941], [1.435, -0.013, 9.152], [5.644, 5.564, 14.238], [0.806, 8.001, 5.341], [0.138, 6.085, 7.006], [6.625, 2.439, 6.21], [7.937, 2.24, 13.006], [7.738, 1.082, 10.666], [7.16, 1.07, 15.376], [10.01, 2.081, 11.574], [8.408, 6.115, 13.63], [3.557, 7.668, 11.18], [2.778, 10.134, 8.227], [0.414, 8.582, 14.712], [1.266, 2.675, 8.117], [3.678, 4.028, 8.428], [6.469, 0.862, 6.731], [3.731, 7.934, 9.614], [4.866, 10.249, 12.047], [4.136, 4.423, 9.936], [7.447, 4.266, 7.991], [7.717, 10.283, 6.675], [4.834, 8.659, 7.44], [3.55, 8.438, 5.147], [6.78, 0.25, 9.673], [1.484, 5.181, 6.836], [7.299, 7.582, 7.425], [1.728, 0.939, 10.491], [7.704, 9.492, 9.167], [5.715, 4.156, 11.965], [5.354, 0.035, 5.806], [3.74, 9.036, 12.017], [2.321, 7.546, 5.769], [4.276, 7.49, 19.295], [6.621, 2.218, 17.858], [3.121, 4.178, 23.563], [5.566, 7.672, 23.61], [7.03, 0.704, 20.022], [5.886, 5.921, 21.798], [7.003, 0.673, 22.078], [1.836, 2.071, 18.402], [3.165, 5.917, 21.602], [2.344, 1.591, 14.326], [1.981, 0.381, 20.025], [8.42, 9.42, 21.602], [7.004, 4.172, 22.084], [8.374, 7.673, 23.559], [3.12, 0.673, 23.554], [1.755, 7.67, 22.08], [5.561, 0.668, 23.603], [2.704, 0.252, 15.999], [4.5, 0.397, 19.027], [8.211, 3.634, 15.176], [8.142, 9.669, 19.47], [1.582, 3.933, 16.377], [8.368, 0.675, 23.555], [7.257, 9.633, 17.565], [1.587, 5.962, 16.092], [9.668, 5.92, 23.187], [1.792, 7.701, 19.941], [1.755, 4.172, 22.084], [4.42, 9.418, 23.182], [5.885, 2.423, 21.796], [0.64, 9.421, 21.8], [3.486, 2.079, 19.491], [4.054, 1.764, 16.706], [5.565, 4.168, 23.614], [1.754, 4.295, 19.993], [8.414, 2.426, 21.602], [4.417, 5.919, 23.19], [1.751, 0.672, 22.083], [3.164, 2.428, 21.604], [0.823, 3.771, 18.277], [7.006, 7.67, 22.084], [7.947, 2.492, 19.314], [0.636, 5.92, 21.793], [0.695, 0.814, 16.523], [2.322, 9.609, 17.744], [0.976, 5.826, 18.131], [5.866, 0.634, 16.945], [8.372, 4.178, 23.56], [3.168, 9.418, 21.598], [0.634, 2.421, 21.793], [9.766, 8.967, 18.325], [3.315, 5.953, 17.238], [9.457, 0.888, 19.239], [9.43, 3.558, 18.388], [0.626, 0.196, 18.393], [0.272, 7.566, 15.994], [9.667, 9.42, 23.189], [2.786, 6.052, 19.262], [0.316, 7.668, 23.61], [0.311, 0.672, 23.612], [4.417, 2.421, 23.189], [4.083, 3.91, 18.877], [0.315, 4.168, 23.61], [7.127, 4.122, 20.021], [3.124, 7.671, 23.552], [3.355, 9.244, 19.48], [9.666, 2.421, 23.187], [7.454, 5.644, 15.558], [4.504, 9.852, 15.996], [8.635, 8.418, 16.57], [5.891, 9.419, 21.79], [8.414, 5.923, 21.602], [4.659, 7.917, 14.628], [7.165, 7.754, 15.31], [9.662, 6.571, 19.536], [5.794, 2.961, 14.384], [0.496, 6.864, 9.764], [0.054, 2.567, 14.956], [6.204, 6.011, 18.95], [2.775, 6.319, 14.537], [2.062, 5.296, 12.814], [0.359, 5.185, 14.414], [8.467, 6.492, 17.135], [6.101, 5.024, 16.78], [7.463, 7.822, 19.915], [4.123, 1.202, 12.356], [7.986, 8.649, 13.165], [4.282, 3.959, 16.738], [0.031, 5.458, 11.945]]}, "notes_on_the_results": {"known_limit": "Where our DFT code holds a lanthanide's 4f shell in the core, it uses pslibrary's PAW files with an added f projector. That projector was set by agreement with VASP, so a repeat in VASP isn't wholly independent. "}, "run_times": ["melt and quench of 2 cells with the learned potential PET-MAD, 64 runs (161 atoms): 2,515 to 6,656 s each on 4 vCPUs (AMD EPYC, Intel Xeon).", "r²SCAN relaxation in our DFT code, 128 runs (161 atoms): 128 to 1,848 s each on 16 vCPUs (AMD EPYC, Intel Xeon).", "HSE06 single point in our DFT code, 4 runs (161 atoms): 502 to 836 s each on 16 vCPUs (AMD EPYC, Intel Xeon)."]}